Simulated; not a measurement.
{"what": "Modifying a surface, as before an etch: OH replaced by Br, on hydroxylated monoclinic HfO₂(-111), with 2.3 terminal OH and 2.3 bridging OH per nm²", "coverage": "2 exchanges in the cell, which is 1.5 per nm², or 2/3 for each (1×1) cell of the unreconstructed face", "series": "The coverage changes, through 1, 2, 4 and 6 in the cell.", "method": "Plane-wave PAW DFT in our DFT code, with a smooth cutoff centred on 570 eV, a Γ-centred 2×2 mesh, a dipole correction, and Gaussian smearing of 0.02 eV, extrapolated to zero. Slabs and gases were relaxed in r²SCAN+rVV10. RPBE, rev-vdW-DF2 and HSE06 are single points on the r²SCAN+rVV10 structures and lattice, and of those only rev-vdW-DF2 has dispersion. The cell keeps the untreated lattice, so a modified layer can be strained. Energies have no zero-point, thermal or spin–orbit terms, and none is a barrier. Each slab's energy had a search for lower electronic states, spin-polarised ones included (a lighter one in HSE06). Each gas is the lowest of a few shapes, in each functional's own lowest spin, which needn't be the measured ground state.", "starting_surface": "Hf₃₆H₁₂O₇₈, over 131.0 Å². The slab was cut from the bulk crystal, with 3 trilayers, of which the lowest is held. Water was split on it, at places that were sought with the learned potential PET-MAD and ranked in r²SCAN+rVV10. Its back has the same ending, which is held too. A terminal OH can lean over to bridge two Hf at almost no change of energy, so an adsorbate can move it. On the like face of ZrO₂ every OH is bridging.", "search": "Basin hopping with short anneals, on the learned potentials PET-MAD-XS and PET-MAD-S (1.6), which have no spin, tried 5,084 structures, with the added atoms on the surface, in its bonds and beneath it. The lowest structures on like materials and with other added elements were also tried here, first on a learned potential. The surface's own atoms could move, but none was added or lost beyond the exchange, which fixes only the net composition. A structure didn't count if a molecule had come off (but for a hydride that hydrogen bonds hold), if two like added atoms had bonded, if one lay among the held atoms, or if it stood over 6 Å above the starting top. DFT calculated 16 of them and relaxed 13, with PET-MAD-S choosing the optimiser's steps. The lowest in this cell needn't be the real surface's form, nor one that it can reach.", "known_errors": "This surface's values haven't been checked against measurements. On elemental metals, r²SCAN+rVV10 overbound 14 measured adatoms by a mean 12% of their bonds (0.41 eV), and RPBE erred by 5%. Against nine measured enthalpies of reactions among main-group gases, the bare electronic energies were off by a mean 2% (0.16 eV) in r²SCAN+rVV10, 8% in RPBE, 5% in rev-vdW-DF2 and 2% in HSE06. Against four of tungsten's fluorides, which also lack spin–orbit coupling, r²SCAN+rVV10 overbound by a mean 7% (0.9 eV). Removal energies haven't been checked against measurements, and aren't etch rates. They can jump by several eV between coverages, with how well the hole heals. Of about 1,600 whose remaining atoms another calculation also reached, a fifth were over 10% lower with the rest in its lowest known form. RPBE's removal energies can be far below the others'. In one test each on Si, TiN and HfO₂, relaxing the slabs in RPBE at its own volume raised them by 1, 5 and 19% (up to 0.65 eV), which closed under a fifth of that difference. A second search, twice as hard and from another seed, ended over 0.05 eV a cell above or below the first in 3 of 78 plain overlayers, and in 33 of 76 rebuilt layers. Those 33 differed by a median 3% of the mean reaction energy (0.04 eV), and four by over 10%. On the same structures and one k-point, VASP differed from our DFT code by a mean 0.7% in both 173 reaction energies (0.01 eV) and 100 removal energies (0.03 eV).", "lowest_structure_in_r²SCAN+rVV10": "The added atoms lie on the surface, and break none of its back bonds.", "reaction_energies_eV (negative is downhill)": [{"reaction": "OH(surface) + HBr(g) → Br(surface) + H₂O(g)", "mean_from_the_starting_surface": {"r²SCAN+rVV10": -0.65, "RPBE": -0.4, "rev-vdW-DF2": -0.54, "HSE06": -0.57}, "methods_on_its_sign": "they agree", "mean_from_1_to_2_in_the_cell": {"r²SCAN+rVV10": -0.63, "RPBE": -0.49, "rev-vdW-DF2": -0.55, "HSE06": -0.63}}, {"reaction": "OH(surface) + 1/2 Br₂(g) → Br(surface) + 1/2 O₂(g) + 1/2 H₂(g)", "mean_from_the_starting_surface": {"r²SCAN+rVV10": 1.31, "RPBE": 1.49, "rev-vdW-DF2": 1.44, "HSE06": 1.5}, "methods_on_its_sign": "they agree"}], "the_modified_layer": {"about": "All in r²SCAN+rVV10, as means over each group. For the surface's own atoms, two numbers are the values before and after the modification. Bonds are judged by distance. A back bond joins two of the starting surface's atoms, other than H and terminal groups, and counts as broken once it's 25% longer or another atom has gone into it. ICOHP (more negative for a stronger covalent bond, and not a bond energy) and the bond order ICOBI come from our DFT code's own, still provisional projection, and compare only between bonds of the same elements. Bader's charges are left out where their basins are in doubt. Löwdin's depend on the projection, and show only trends.", "added_atoms": [{"atoms": "2 Br, bonded to 1 Hf", "height_over_those_Å": 2.48, "Bader_charge_e": -0.71, "Löwdin_charge_e": -0.41, "Br–Hf": {"length_Å": 2.759, "ICOHP_eV": -3.07, "ICOBI": 0.53}}], "lowest_and_highest_added_atom_over_the_starting_top_Å": [-0.11, -0.1], "mean_distance_to_the_nearest_like_added_atom_Å": {"Br": 6.65}, "the_surface's_atoms": [{"atoms": "2 Hf, bonded to 1 Br of the added atoms", "rise_Å": -0.1, "Bader_charge_e": [2.72, 2.67], "change_of_Löwdin_charge_e": -0.07, "back_bonds_an_atom": {"before": 6.0, "kept": 6.0}, "kept_back_bonds": {"to": "O", "length_Å": [2.174, 2.143], "ICOHP_eV": [-4.13, -4.4], "ICOBI": [0.488, 0.537]}}], "broken_back_bonds_in_the_cell": 0}, "levels_eV": {"about": "The edges are the highest filled and lowest empty levels on the mesh, from the vacuum over the top face. The whole slab's are often states of its untreated back, so the upper half's take only levels with a third or more of their weight above about the starting slab's middle, and can jump by 1 eV or more as a level crosses that share. They are a thin slab's, which may be surface states, and aren't the bulk's ionisation energy or electron affinity.", "edges": {"r²SCAN+rVV10": {"before": {"whole_slab": [-7.01, -2.14], "upper_half": [-7.01, -2.14]}, "after": {"whole_slab": [-6.81, -2.35], "upper_half": [-6.81, -2.31]}}, "HSE06": {"before": {"whole_slab": [-7.74, -1.76], "upper_half": [-7.74, -1.76]}, "after": {"whole_slab": [-7.35, -1.94], "upper_half": [-7.35, -1.86]}}}, "rise_of_the_vacuum_level_over_the_held_atoms'_potential": {"r²SCAN+rVV10": 0.22, "RPBE": 0.23, "rev-vdW-DF2": 0.2, "HSE06": 0.2}}, "other_structures": {"others_that_r²SCAN+rVV10_relaxed_to_within_0.01_to_0.2_eV_a_cell": 2, "some_with_other_sites_or_bonds (which needn't be the next lowest)": [{"r²SCAN+rVV10_energy_above_this_one_eV_a_cell": 0.34, "added_atoms": "2 Br bonded to 2 Hf. Broken bonds of the surface's own: 0."}, {"r²SCAN+rVV10_energy_above_this_one_eV_a_cell": 0.4, "added_atoms": "1 Br bonded to 1 Hf; 1 Br bonded to 2 Hf. Broken bonds of the surface's own: 2."}]}, "structure": {"about": "Relaxed in r²SCAN+rVV10, in Cartesian Å, and without its 81 deepest atoms.", "cell": [[11.87, 0.0, 0.0], [-4.945, 11.033, 0.0], [0.0, 0.0, 31.0]], "added": ["Br 8.12 3.13 13.19", "Br -3.15 10.49 13.18"], "others": ["H 6.63 5.64 12.90", "H 2.56 7.49 12.86", "H 0.33 1.90 12.86", "H 1.56 10.44 12.75", "O 3.00 6.76 12.43", "O 1.06 9.88 12.15", "O 6.63 6.23 12.14", "O 0.39 2.54 12.13", "O 3.92 9.11 11.54", "O 3.32 1.68 11.49", "O -2.28 5.40 11.49", "O -1.52 8.88 11.28", "O 9.70 1.52 11.27", "O 0.18 5.13 11.21", "Hf 4.92 7.17 11.20", "O 4.14 5.14 11.18", "O 5.77 1.42 11.18", "O 6.36 8.80 11.15", "Hf -0.61 10.84 11.14", "Hf -1.25 3.52 11.14", "Hf -1.06 6.92 10.80", "Hf 5.18 10.59 10.77", "Hf 4.55 3.20 10.77", "Hf 2.10 5.71 10.74", "Hf -3.59 9.36 10.71", "O 0.92 7.51 10.71", "Hf 7.67 2.01 10.70", "O 6.51 3.80 10.57", "O 0.21 0.14 10.56", "Hf 7.75 5.42 10.49", "Hf 1.51 1.73 10.48", "Hf 2.17 9.09 10.45", "O 2.41 3.68 10.09", "O -3.19 7.38 10.09", "O 8.02 0.02 10.07", "O 8.91 3.59 9.89", "O -2.32 10.92 9.89", "O 3.31 7.29 9.83", "O 6.03 6.45 9.62", "O 0.43 10.10 9.59", "O -0.21 2.81 9.59"]}, "run_times": ["r²SCAN+rVV10 relaxation of the starting surface in our DFT code, with other functionals' single points (126 atoms): 916 s on 16 vCPUs (AMD EPYC).", "r²SCAN+rVV10 relaxations of a gas in our DFT code, with other functionals' single points, 5 runs (2 to 3 atoms): 29 to 800 s each on 8 vCPUs (AMD EPYC).", "r²SCAN+rVV10 relaxations with the treatment undone, in our DFT code (126 atoms): 637 s on 16 vCPUs (AMD EPYC).", "HSE06 single points in our DFT code, from r²SCAN+rVV10's states (126 atoms): 82 s on one H100.", "basin hopping on the learned potentials PET-MAD-XS and PET-MAD-S (1.6), 2 runs (124 atoms): 1,664 to 2,101 s each on 16 vCPUs (AMD EPYC).", "r²SCAN+rVV10 relaxations of a coverage's candidates in our DFT code, with other functionals' single points (124 atoms): 4,484 s on 16 vCPUs (AMD EPYC).", "relaxations with a learned potential, and not DFT, 2 runs (124 atoms): 1 to 2 s each on one shared H100.", "a look for atoms to remove, on the learned potential PET-MAD-S (1.6): 3 s on 16 vCPUs (AMD EPYC).", "HSE06 single points in our DFT code, from r²SCAN+rVV10's states (124 atoms): 73 s on one H200."]}